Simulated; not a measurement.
{"film": "Ir", "face": "Ir(111)", "precursor": "Ir(Me-amd)(CO)2", "co_reactants": ["(CH3)3CNH2"], "abbreviations": {"HMe-amd": "N,N'-dimethylacetamidine, C4H10N2", "Me-amd": "N,N'-dimethylacetamidinate, C4H9N2"}, "about": "A calculated cycle of thermal atomic layer deposition (ALD), in growth on one face of the film itself, so it says nothing of nucleation on another material. Its values are calculated, and use a measurement only where they say so. The precursor and the process may never have been tried, and volatility wasn't calculated. * marks an adsorbed species, (g) a gas and (s) a solid. Formulas show which atoms are joined, and no multiple bonds.", "caveat": "In rev-vdW-DF2's tests of this slab with Cl, CO and an adatom, a finer k-mesh than the energies' moved an energy of adsorption by up to 0.02 eV (1.0%), a wider cell (where the site was the same) by 0.05 eV (2.3%), and more held layers by 0.06 eV (2.9%), where the percentages are of those energies' mean size.", "series": ["Thermal ALD on Ir(111) with (CH3)3CNH2, in which the metal's precursor changes", "Thermal ALD on Ir(111) from Ir(Me-amd)(CO)2, in which the co-reactant changes", "Thermal ALD from Ir(Me-amd)(CO)2 and (CH3)3CNH2, in which the film or its face changes"], "conditions": "Ir(Me-amd)(CO)2 at 10 Pa for 2 s, then (CH3)3CNH2 at 100 Pa for 10 s, each followed by 5 s in vacuum.", "method": {"slab": "The slab was cut from the crystal at rev-vdW-DF2's lattice (a = 3.859 Å), and is 11.1 Å thick, with its lowest 67% of atoms held.", "dft": "Plane-wave PAW DFT in our DFT code. Each adsorbed fragment and each step was calculated alone on a slab about 11 to 14 Å wide. Learned potentials proposed poses and paths, and rev-vdW-DF2 gave the structures and the adsorbates' harmonic vibrations. r²SCAN+rVV10, optB88-vdW and RPBE are single points on those. optB88-vdW is close kin to rev-vdW-DF2, so their agreement shows little. RPBE has no dispersion, and can leave a molecule unbound on those structures, which acts as a false barrier to its landing, so its kinetics means little for bulky precursors.", "network": "The steps were listed by rule: the loss of each ligand, the scissions of small fragments, chosen transfers of H and of ligands, and the ways to volatile products. A step outside that list may be faster. A metal complex or silane that any of our cycles doses is taken only in the pose in which it lands, even where a step makes it on the face. Some have a form that is lower by 0.2 to about 2 eV, so such a step can be far too slow. A larger ligand breaks down only by the one or two routes that a rough search with the learned potential PET-MAD found easiest, and takes H in one order. That choice matters: for one Ru precursor, adding other cycles' carbon fragments cut the growth 7 to 600 times, and the precursor's own deposition thousands of times.", "rates": "Harmonic transition-state theory, on the adsorbates' own modes less a saddle's lowest, with those under 50 cm⁻¹ raised to that, and ideal gases with their full entropy. There's no tunnelling, and equivalent paths count once. Diffusion and a molecule's landing in its adsorbed state are assumed to have no barrier. An atom joins or leaves a solid, with no barrier, as a bare adatom. On a flat face a lone one usually lies well above the solid, so the last ligand may leave more easily at a real step or island. A metal atom can also do so with one of the face's O, as at a kink, and in a further run with one halogen. Either can give etching, which may or may not be real. Where DFT's layers of a compound film's own elements, or of Al or Zn, gather into islands, atoms also pass straight between those and the solids, which can speed etching as well as growth, though a step's values are a lone adatom's. Other atoms first have to leave theirs.", "simulation": "Our own mean-field rate equations, with 15 sites a nm² and nothing fitted to measurements, ran from the clean face for up to 100 cycles. Residues can go on building up for thousands, so even a growth that isn't marked as still changing may later fall, or stop. By-products never return, one with a metal, Si or B but no C or H leaves no faster than its vapour pressure in that functional allows (where it isn't also a reactant, and the calculated solids and 100 Pa of O2 can make it up; RPBE's is often many powers of ten above the others', and can give false etching), and the face keeps its structure. In a cycle, residues stay on top and block the face, and a solid that their chemical potentials favour is only noted. The precursor was also run by itself, on the steps that all its cycles on this face share, and once more with its metal's carbides, nitrides, oxides and phosphides free to grow and one atomic layer of the film within reach. Any carbon of its own can also become graphite, with no barrier, in a third such run, and in no other. In those three its own O, and its N except on a nitride, are crowded as its other fragments are. No other solid has a surface of its own, so the model can miss the growth of an oxide that ends a real window. The cycles ended sooner only where they repeated exactly, or were very slow to integrate. Any others are marked as still changing if their deposit varied by over 5% plus 0.005 atoms a nm² in the last 30, unless they swing. A swing's mean can depend on the time steps. Bare foreign adatoms that are under 1e-20 a site name no solid, unless the face also holds islands of them, or bare carbon chains.", "crowding": "A fragment's binding weakens as in DFT's layers of it, or of one with the same two or more atoms other than H, and steeply beyond the densest, which a small cell can make too sharp for a large ligand. Any other, and NH3, is raised by the layer's spreading pressure times its van der Waals footprint, and if it's volatile by at most its binding. Any attraction in DFT's layers is left out, unless single atoms gather into islands. A gas with a calculated vapour pressure counts as volatile above 1e-4 Pa, a sharp switch that can itself start or stop the growth. Only this cycle's own layers lend their curves, so another cycle on this face may crowd the same fragment differently. A molecule that may lie on top of the layer takes almost no room, so one that evaporates slowly can pile up past a layer. A metal complex's saddle is raised as its reactants are, and any other by the mean of its two sides. There are no hydrogen bonds between unlike species, so NH3 and H2O are hindered too much. In 5678 of our rev-vdW-DF2 calculations of a fragment or a saddle in a layer of another, made after this rule was chosen, the mean rise was 0.52 eV, and 0.80 eV by this rule, whose mean error was 0.50 eV (77% of the rises' mean size). 40% of those layers were of O, CO, Cl or F, and 75% on pure metals. A full layer can jam, since a step's products need their whole size in it, which can give a false lack of growth. Growth can be very sensitive to those sizes: making one residue 7% smaller cut one cycle's a hundredfold, and giving fragments that differ only in H their own sizes, in place of one, moved some onsets by over 200 K, in several functionals alike. The model also assumes that H crowds only H, that bare metal atoms crowd only each other, that a co-reactant's own O, N, halogen, Si, B, Al or Zn species crowd only each other (but for O beside a halide or oxide precursor), and that all the rest crowd each other. In DFT's layers those groups do crowd each other. The assumption stands in for a real layer's defects and for reactions on top of it, so the groups' amounts can add up to more than a real face holds. One further run has a single group. Where a layer was calculated in two cells, and its lone fragment binds more strongly in the wider one than in the narrower, that gain is left out, as is any smaller repulsion."}, "checks_against_measurements": ["This model missed our pass mark against published processes (70% of each outcome right, and temperatures within 50 K, better than guessing their median and 75% in order). So did an earlier version, whose cases guided its changes. It ran at its own doses, on flat faces, and is fitted to no case, but wasn't built blind to any. Growth counted, self-limited or not, at any temperature that the paper tried, unless one foreign solid stayed favoured. The figures are rev-vdW-DF2's. Its new cases are too few for a pass. Of 6 processes that grew the metal, it grew it in 3, but all of those are just old cases with one more dose. In 6 that grew an oxide or a nitride, it grew no metal, but nothing else either. For 7 precursors, its temperatures of decomposition were a mean 219 K from the published ones (42% of the absolute temperature; +162 K with its sign), or 120 K (23%; +40 K) if their carbon can become graphite, against 85 K for guessing their median. Many of the published ones are only upper bounds, and one is disputed. On the old cases, which are no test of the changes, it grew the metal in 19 of the 24 that did (RPBE in 4, and rev-vdW-DF2 in 2 if every adsorbate crowds every other), and wrongly in 3 of the 11 that didn't. It was off by 78 K (16%; +58 K) in 18 lowest reported temperatures of growth, against 47 K for guessing, and by 267 K (50%; +255 K) in 8 of decomposition, or 126 K (24%; +37 K) with graphite, against 86 K. Temperatures outside 50 to 650 °C count as those ends, and without graphite 9 of the 15 precursors didn't decompose below 650 °C. Most of the processes that grew the metal burn the ligands of Ru, Rh or Ir, and none confirms the model's growth from a chloride, or of a silicide or an aluminide.", "Against the tabulated enthalpies of 26 whole reactions of 12 precursors (halides, carbonyls and RuO₄), for each molecule of precursor, the mean absolute error was 1.57 eV (47% of the mean size) in rev-vdW-DF2, 1.59 (47%) in r²SCAN+rVV10, 1.94 (57%) in optB88-vdW and 1.76 (52%) in RPBE. Every one was too far uphill in every method, so the methods' spread doesn't show this error. VASP repeated three of them in all but RPBE, and was a further 0.05 to 0.36 eV uphill (2% to 13% of the error). In rev-vdW-DF2, 93 differences between them of over 0.3 eV (5.1 on average) were 15% off, and 95% had the right sign. So rev-vdW-DF2 missed our pass mark (0.5 eV and 15%). For 3 that burn two precursors' ligands, the mean absolute error was 5.53 eV (8.9% of the mean size) in rev-vdW-DF2, 4.46 (7.1%) in r²SCAN+rVV10, 5.67 (9.1%) in optB88-vdW and 4.88 (7.8%) in RPBE. So rev-vdW-DF2 missed our pass mark (the same).", "Against 15 barriers of small molecules on Ru, Rh, Ir and NiAl, derived from measurements (three are those of functionals that match molecular beams, one of them RPBE), the mean absolute error was 0.41 eV (46% of the mean size) in rev-vdW-DF2, 0.50 (55%) in r²SCAN+rVV10, 0.35 (39%) in optB88-vdW and 0.16 (18%) in RPBE. On average rev-vdW-DF2 put the 7 from the gas 0.56 eV (77%) too low, the 5 splittings on the surface 0.29 eV (31%) too low and the 3 recombinations 0.28 eV (22%) too high. In rev-vdW-DF2, 29 differences between them of over 0.2 eV (0.87 on average) were 58% off, and 86% had the right sign. So rev-vdW-DF2 missed our pass mark (0.2 eV and 25%, with differences under 50% off and 85% right in sign). RPBE met it. Trends between faces are barely tested. No measured case had a halogen, a precursor or a large ligand, or was on Mo or a silicide.", "Against 9 binding energies of H, O and small molecules on Ru, Rh and Ir, derived from measurements, the mean absolute error was 0.33 eV (29% of the mean size) in rev-vdW-DF2, 0.49 (43%) in r²SCAN+rVV10, 0.33 (29%) in optB88-vdW and 0.29 (25%) in RPBE. In rev-vdW-DF2, all of them were too strong. RPBE's error is mostly that of NH₃ and two alkanes, which it binds too weakly or not at all. In rev-vdW-DF2, 7 differences between them of over 0.2 eV (0.61 on average) were 25% off, and 100% had the right sign. So rev-vdW-DF2 missed our pass mark (0.2 eV and 25%, with differences under 50% off and 85% right in sign). Trends between faces are barely tested. No measured case had a halogen, a precursor or a large ligand, or was on Mo or a compound."], "this_network": {"fragments": 103, "steps": {"with a saddle": 158, "with an estimated top": 1}, "layers": 17}, "how_steps_are_given": "Each functional's list is the reaction energy and the barrier (electronic, in eV), and log10 of the rate constant per second at 200, 300 and 400 °C. All are for the bare face, and count from reactants that lie apart, so crowding changes them. A rate is the constant times each reactant's coverage, and a landing's is for one site at its dose's pressure. The bonds and the prefactor are rev-vdW-DF2's, and the prefactor goes with the electronic barrier at 300 °C. The lists of fastest steps rank only scissions, chosen transfers and desorption, and not additions or most other reverse steps, which may be faster.", "cycle": {"simulation": "rev-vdW-DF2's at 175 °C", "outcome": "unlimited growth, with solid C favoured", "its last cycle's balance for each Ir atom, to two figures, without traces but with side reactions, which an endless supply of gas can make huge": "Ir(Me-amd)(CO)2(g) → Ir(s) + 0.92 CH3NC(CH3)NCH2(g) + 0.13 CH3CN(g) + 0.069 HCN(g) + 2 CO(g) + 0.63 H2(g)", "doubt": "For its gases to leave at 175 °C, the model's crowding has to weaken their binding: CH3NC(CH3)NCH2's by at least 1.4 eV. On a real face they may stay, or react in another way.", "route": "One closed route along that cycle's net flows, for one unit of Ir. Others run beside it, so its net reaction needn't be the balance. On balance this route takes up no (CH3)3CNH2.", "net": {"reaction": "Ir(Me-amd)(CO)2(g) → Ir(s) + CH3NC(CH3)NCH2(g) + 2 CO(g) + 1/2 H2(g)", "electronic energy, and free energy at 200, 300 and 400 °C with each gas at 1 bar, in eV": {"rev-vdW-DF2": [2.55, 0.64, 0.3, -0.04], "r²SCAN+rVV10": [2.72, 0.8, 0.46, 0.12], "optB88-vdW": [2.55, 0.63, 0.29, -0.05], "RPBE": [2.53, 0.61, 0.27, -0.07]}, "agreement": "The functionals agree on the sign at 300 °C, where they differ by up to 0.19 eV, or 58% of its mean size.", "by_other_methods": {"about": "Enthalpy at 298 K, partly from measurement. The gases and the solid's free atoms are in each method, in Gaussians, with rev-vdW-DF2's vibrations. The atoms condense by their elements' measured enthalpies of sublimation (CRC Handbook, 2000), and a compound forms from its elements in rev-vdW-DF2. It has no spin–orbit coupling, whose lowering of a heavy atom would put deposition further downhill. No rate or simulation uses it. Against the tabulated enthalpies of 12 reductions of gaseous halides and oxides by H₂, the mean absolute error was 0.46 eV (20% of the mean size) in ωB97M-V, 0.55 (23%) in ωB97M(2) and 0.35 (15%) in CCSD(T). So ωB97M-V missed our pass mark (0.5 eV and 15%). On the 26 reactions by which the slabs' methods were checked, the mean absolute error was 0.72 eV (21% of the mean size) in ωB97M-V, 0.85 (25%) in ωB97M(2) and 0.32 (9.4%) in CCSD(T). On the 3 that burn ligands, the mean absolute error was 1.68 eV (2.7% of the mean size) in ωB97M-V, 1.68 (2.7%) in ωB97M(2) and 0.32 (2.1%) in CCSD(T) (on the 1 that gave a value). No scored case had Rh or Ir.", "enthalpy_at_25_°C_eV": {"CCSD(T)": 2.01, "ωB97M-V": 1.7, "ωB97M(2)": 2.52}}}, "doses": [{"dose": "Ir(Me-amd)(CO)2", "sum": "Ir(Me-amd)(CO)2(g) → Ir(s) + CH3NC(CH3)NCH2(g) + 2 CO(g) + 1/2 H2(g)", "steps": [{"step": "Ir(Me-amd)(CO)2(g) → Ir(Me-amd)(CO)2*", "rev-vdW-DF2": [-3.39, 0.0, 3.6, 3.6, 3.6], "r²SCAN+rVV10": [-3.96, 0.0, 3.6, 3.6, 3.6], "optB88-vdW": [-3.36, 0.0, 3.6, 3.6, 3.6], "RPBE": [-1.46, 0.0, 3.6, 3.6, 3.6]}, {"step": "Ir(Me-amd)(CO)2* → Ir(CH3NC(CH3)NCH2)(CO)2* + H*", "rev-vdW-DF2": [-0.35, 0.47, 6.1, 6.7, 7.1], "r²SCAN+rVV10": [-0.49, 0.4, 6.9, 7.3, 7.6], "optB88-vdW": [-0.21, 0.52, 5.6, 6.3, 6.8], "RPBE": [0.4, 1.27, -2.5, -0.4, 1.1], "bonds_at_the_saddle": "C–H 1.64 Å", "log10_prefactor": 10.8}, {"step": "Ir(CH3NC(CH3)NCH2)(CO)2* → Ir(CO)2* + CH3NC(CH3)NCH2*", "rev-vdW-DF2": [-0.12, 0.28, 9.3, 9.9, 10.2], "r²SCAN+rVV10": [-0.11, 0.29, 9.2, 9.7, 10.1], "optB88-vdW": [-0.2, 0.27, 9.4, 10.0, 10.3], "RPBE": [-0.58, 0.25, 9.6, 10.1, 10.5], "bonds_at_the_saddle": "Ir–C 2.21 Å", "log10_prefactor": 12.3}, {"step": "CH3NC(CH3)NCH2* → CH3NC(CH3)NCH2(g)", "rev-vdW-DF2": [3.32, 3.32, -14.9, -9.0, -4.8], "r²SCAN+rVV10": [3.77, 3.77, -19.8, -13.0, -8.2], "optB88-vdW": [3.23, 3.23, -13.9, -8.1, -4.1], "RPBE": [1.62, 1.62, 3.2, 6.0, 8.0], "log10_prefactor": 20.2}, {"step": "Ir(CO)2* → Ir(CO)* + CO*", "rev-vdW-DF2": [-0.04, 0.29, 9.3, 9.8, 10.2], "r²SCAN+rVV10": [-0.11, 0.22, 10.0, 10.4, 10.7], "optB88-vdW": [-0.03, 0.3, 9.2, 9.7, 10.1], "RPBE": [0.04, 0.43, 7.8, 8.6, 9.2], "bonds_at_the_saddle": "Ir–C 2.98 Å", "log10_prefactor": 12.4}, {"step": "Ir(CO)* → Ir* + CO*", "rev-vdW-DF2": [0.11, 0.48, 7.4, 8.2, 8.8], "r²SCAN+rVV10": [0.08, 0.45, 7.6, 8.4, 9.0], "optB88-vdW": [0.12, 0.52, 6.9, 7.9, 8.5], "RPBE": [0.26, 0.73, 4.7, 6.0, 7.0], "bonds_at_the_saddle": "Ir–C 2.27 Å", "log10_prefactor": 12.4}, {"step": "CO* → CO(g)", "times": "2", "rev-vdW-DF2": [2.18, 2.18, -6.5, -2.7, 0.0], "r²SCAN+rVV10": [2.43, 2.43, -9.2, -4.8, -1.8], "optB88-vdW": [2.13, 2.13, -6.0, -2.3, 0.4], "RPBE": [1.8, 1.8, -2.5, 0.7, 2.9], "log10_prefactor": 16.5}, {"step": "2 H* → H2*", "times": "1/2", "rev-vdW-DF2": [0.96, 1.01, 4.0, 6.0, 7.3], "r²SCAN+rVV10": [1.18, 1.19, 2.2, 4.4, 6.0], "optB88-vdW": [0.88, 0.95, 4.7, 6.5, 7.8], "RPBE": [0.77, 0.93, 4.9, 6.7, 7.9], "bonds_at_the_saddle": "H–H 0.76 Å", "log10_prefactor": 14.9}, {"step": "H2* → H2(g)", "times": "1/2", "rev-vdW-DF2": [0.05, 0.05, 11.1, 11.0, 11.0], "r²SCAN+rVV10": [0.06, 0.06, 11.0, 10.9, 10.9], "optB88-vdW": [0.06, 0.06, 11.0, 10.9, 10.9], "RPBE": [-0.02, 0.0, 11.8, 11.6, 11.5], "log10_prefactor": 11.4}, {"step": "Ir* → Ir(s)", "reaction_energy_eV": {"rev-vdW-DF2": -1.83, "r²SCAN+rVV10": -1.93, "optB88-vdW": -1.73, "RPBE": -1.72}}]}]}, "competing_reactions": {"fastest_steps_of_each_reactant_and_ligand": {"Ir(Me-amd)(CO)2*": [{"step": "Ir(Me-amd)(CO)2* → Ir(Me-amd)(CO)* + CO*", "rev-vdW-DF2": [-0.36, 0.07, 8.9, 9.0, 9.0], "r²SCAN+rVV10": [-0.52, 0.0, 10.0, 9.9, 9.8], "optB88-vdW": [-0.37, 0.14, 8.1, 8.3, 8.4], "RPBE": [0.11, 0.82, 0.9, 2.3, 3.4], "bonds_at_the_saddle": "Ir–C 2.39 Å", "log10_prefactor": 9.5}, {"step": "Ir(Me-amd)(CO)2* → Ir(CO)2* + Me-amd*", "note": "Its top is the highest of several saddles.", "rev-vdW-DF2": [-0.12, 0.31, 7.0, 7.6, 8.0], "r²SCAN+rVV10": [-0.17, 0.24, 7.7, 8.2, 8.5], "optB88-vdW": [-0.16, 0.33, 6.8, 7.4, 7.9], "RPBE": [-0.07, 0.81, 1.7, 3.2, 4.3], "bonds_at_the_saddle": "Ir–N 2.21 Å", "log10_prefactor": 10.3}, {"step": "Ir(Me-amd)(CO)2* → Ir(CH3NC(CH3)NCH2)(CO)2* + H*", "values": "as above"}, {"step": "Ir(Me-amd)(CO)2* → Ir(Me-amd)(CO)2(g)", "rev-vdW-DF2": [3.39, 3.39, -16.7, -10.5, -6.2], "r²SCAN+rVV10": [3.96, 3.96, -22.7, -15.5, -10.4], "optB88-vdW": [3.36, 3.36, -16.3, -10.2, -6.0], "RPBE": [1.46, 1.46, 3.9, 6.5, 8.3], "log10_prefactor": 19.3}], "(CH3)3CNH2*": [{"step": "(CH3)3CNH2* → CH3C(CH2)(CH3)NH2* + H*", "rev-vdW-DF2": [-0.23, 0.63, 7.0, 8.0, 8.7], "r²SCAN+rVV10": [-0.35, 0.56, 7.8, 8.6, 9.2], "optB88-vdW": [-0.16, 0.75, 5.7, 6.9, 7.8], "RPBE": [0.06, 0.9, 4.2, 5.7, 6.7], "bonds_at_the_saddle": "C–H 1.48 Å", "log10_prefactor": 13.5}, {"step": "(CH3)3CNH2* → (CH3)3CNH2(g)", "rev-vdW-DF2": [1.57, 1.57, 1.7, 4.4, 6.3], "r²SCAN+rVV10": [1.83, 1.83, -1.1, 2.1, 4.4], "optB88-vdW": [1.62, 1.62, 1.2, 4.0, 6.0], "RPBE": [0.43, 0.43, 13.0, 13.1, 13.1], "log10_prefactor": 18.2}], "Me-amd*": [{"step": "Me-amd* → CH3NC(CH3)NCH2* + H*", "rev-vdW-DF2": [-0.35, 0.68, 7.0, 8.0, 8.8], "r²SCAN+rVV10": [-0.44, 0.63, 7.5, 8.5, 9.2], "optB88-vdW": [-0.25, 0.82, 5.5, 6.8, 7.7], "RPBE": [-0.11, 0.92, 4.4, 5.9, 7.0], "bonds_at_the_saddle": "C–H 1.41 Å", "log10_prefactor": 14.0}], "CO*": [{"step": "CO* → CO(g)", "values": "as above"}, {"step": "CO* → C* + O*", "rev-vdW-DF2": [1.25, 3.12, -20.5, -14.8, -10.8], "r²SCAN+rVV10": [1.18, 3.24, -21.8, -15.9, -11.8], "optB88-vdW": [1.36, 3.23, -21.7, -15.8, -11.7], "RPBE": [1.66, 3.49, -24.5, -18.1, -13.6], "bonds_at_the_saddle": "C–O 1.82 Å", "log10_prefactor": 12.6}]}, "the_precursor_alone": {"about": "One dose and purge of the precursor on the clean face at 400 °C, in rev-vdW-DF2's simulation.", "gases_given_off_less_taken_up_per_nm2": {"CO(g)": 350, "Ir(Me-amd)(CO)2(g)": -180, "H2(g)": 150, "CH3NC(CH3)NCH2(g)": 140, "HCN(g)": 39, "CH3CN(g)": 38, "C2H2(g)": 16}, "left_on_each_nm2": {"C*": 3.0, "CH*": 1.3, "C2*": 1.0, "CHC*": 0.31}, "one_of_its_routes": "Ir(Me-amd)(CO)2(g) → Ir(s) + CH3NC(CH3)NCH2(g) + 2 CO(g) + 1/2 H2(g)", "steps": [{"step": "Ir(Me-amd)(CO)2(g) → Ir(Me-amd)(CO)2*", "values": "as above"}, {"step": "Ir(Me-amd)(CO)2* → Ir(Me-amd)(CO)* + CO*", "values": "as above"}, {"step": "Ir(Me-amd)(CO)* → Ir(Me-amd)* + CO*", "rev-vdW-DF2": [0.04, 0.57, 8.9, 9.9, 10.7], "r²SCAN+rVV10": [0.1, 0.67, 7.8, 9.1, 10.0], "optB88-vdW": [0.02, 0.54, 9.3, 10.3, 11.0], "RPBE": [-0.7, 0.0, 13.0, 13.1, 13.1], "bonds_at_the_saddle": "Ir–C 2.47 Å", "log10_prefactor": 15.0}, {"step": "Ir(Me-amd)* → Ir* + Me-amd*", "rev-vdW-DF2": [0.26, 0.58, 4.8, 5.9, 6.6], "r²SCAN+rVV10": [0.22, 0.55, 5.0, 6.0, 6.8], "optB88-vdW": [0.27, 0.55, 5.0, 6.0, 6.8], "RPBE": [0.82, 1.25, -2.4, -0.1, 1.6], "bonds_at_the_saddle": "Ir–N 2.60 Å", "log10_prefactor": 10.9}, {"step": "Me-amd* → CH3NC(CH3)NCH2* + H*", "values": "as above"}, {"step": "CH3NC(CH3)NCH2* → CH3NC(CH3)NCH2(g)", "values": "as above"}, {"step": "CO* → CO(g)", "times": "2", "values": "as above"}, {"step": "2 H* → H2*", "times": "1/2", "values": "as above"}, {"step": "H2* → H2(g)", "times": "1/2", "values": "as above"}, {"step": "Ir* → Ir(s)", "values": "as above"}]}, "by_thermodynamics": {"about": "Each reactant's most favourable overall reaction by itself or with the film, whatever its rate, among the calculated solids and this network's gases, by rev-vdW-DF2's free energy at 300 °C.", "Ir(Me-amd)(CO)2": {"reaction": "Ir(Me-amd)(CO)2(g) → Ir(s) + 11/4 C(s) + CO2(g) + N2(g) + 9/4 CH4(g)", "electronic energy, and free energy at 200, 300 and 400 °C with each gas at 1 bar, in eV": {"rev-vdW-DF2": [-2.71, -4.66, -5.02, -5.37], "r²SCAN+rVV10": [-2.84, -4.79, -5.15, -5.5], "optB88-vdW": [-2.67, -4.62, -4.98, -5.33], "RPBE": [-2.54, -4.49, -4.85, -5.2]}, "agreement": "The functionals agree on the sign at 300 °C, where they differ by up to 0.30 eV, or 6% of its mean size."}, "(CH3)3CNH2": {"reaction": "(CH3)3CNH2(g) → 5/4 C(s) + 1/2 N2(g) + 11/4 CH4(g)", "electronic energy, and free energy at 200, 300 and 400 °C with each gas at 1 bar, in eV": {"rev-vdW-DF2": [-0.53, -2.19, -2.48, -2.77], "r²SCAN+rVV10": [-0.49, -2.15, -2.44, -2.73], "optB88-vdW": [-0.62, -2.29, -2.58, -2.87], "RPBE": [-0.92, -2.58, -2.88, -3.17]}, "agreement": "The functionals agree on the sign at 300 °C, where they differ by up to 0.44 eV, or 17% of its mean size."}}, "decomposition_in_the_gas": {"method": "Single points in Gaussian bases in our DFT code, on PBE0-D3(BJ) structures, for the single steps that a search with the learned potential OrbMol-v2 found likeliest. Saddles have transition-state theory's rates, and bonds that break without one a ceiling, from rejoining at every collision. The rates are for 10 Pa of the vapour in 100 Pa of N2, and are forward ones alone, so less is lost where the products rejoin. Surfaces, chains and routes of several steps aren't counted, and can be far faster. Against 5 measured rates of silanes' and aluminium alkyls' eliminations at high pressure, the rates were off by a mean factor of 18.1 in ωB97M-V, 19.8 in PBE0-D3(BJ) and 86.0 in r²SCAN-D4. As free-energy barriers, in ωB97M-V, 8 differences between them of over 0.2 eV (0.68 on average) were 29% off, and 100% had the right sign. So ωB97M-V missed our pass mark (tenfold, with differences under 50% off and 85% right in sign). No transition metal's rate was checked, nor the slowing at low pressure. These rates aren't in the simulation.", "Ir(Me-amd)(CO)2": {"fastest_at_400_°C": "Ir(Me-amd)(CO)2 → Ir(Me-amd)(CO) + CO", "log10 of a ceiling on the calculated channels' forward rate per second at 200, 300 and 400 °C": {"ωB97M-V": [-10.6, -5.5, -1.9], "PBE0-D3(BJ)": [-13.8, -8.2, -4.2], "r²SCAN-D4": [-14.9, -9.1, -5.0], "ωB97M(2)": [-12.5, -7.1, -3.3], "CCSD(T)": [-11.4, -6.2, -2.5]}}, "(CH3)3CNH2": {"fastest_at_400_°C": "(CH3)3CNH2 → CH3C(CH3)NH2 + CH3", "log10 of a ceiling on the calculated channels' forward rate per second at 200, 300 and 400 °C": {"ωB97M-V": [-17.9, -11.6, -7.0], "PBE0-D3(BJ)": [-16.1, -9.9, -5.6], "r²SCAN-D4": [-13.8, -7.9, -3.9], "ωB97M(2)": [-18.6, -12.3, -7.6], "CCSD(T)": [-18.3, -11.8, -7.1]}}}}, "simulated_growth": {"about": "Simulated every 25 °C. Growth is the metal's atoms a nm² in the last cycle, and counts from 0.15. It's unlimited, as in chemical vapour deposition, if it's over 30 or if a dose of the precursor by itself still deposits over a quarter as much after 200 to 1,900 s of it, on the shared steps, which lack any traps or routes that this cycle's add. That deposit may then still be changing, by tenfold or more. What one reactant deposits otherwise is named at about that share, and etching is a net loss of the metal. Such rates assume an endless supply of gas. Self-limited growth needn't be saturated, since the cycle may clear the residues that stop a reactant by itself. A window is where growth is self-limited, the metal's share of the deposit is within 9 at.% of the film's, the precursor doesn't go on depositing with its residues, and no foreign solid is named. One is named only if it's favoured at the end of every dose (in unlimited growth, of the precursor's), among the elements and the incomplete set of compounds, nearly all binary, that were calculated. The face also has to hold over one atom a nm² of each of its foreign elements, even if only in whole ligands, so a solid may be favoured within a window too. Of several, the one that gains most for each of its atoms is named, though another may be more stable. All four functionals put every checked deposition from a halide, a carbonyl or RuO4 too far uphill, by about half of its enthalpy's mean size, so a lack of growth, or etching, may be false even where they agree.", "doubt": "The precursor's carbon has no sink in the model's main runs, so any that stays shuts the face, and limits the growth by assumption. A lack of deposition by the precursor alone, or a window's upper end, is therefore no sign that it's stable. In the other limit, if its carbon can also become graphite with no barrier, which may be too easy, the precursor alone first goes on depositing at 175 °C in rev-vdW-DF2. Only bare C atoms and chains become graphite, so any other fragments can jam the face, and delay that by over 100 K.", "rev-vdW-DF2": {"outcomes": {"50 to 150 °C": "no growth of Ir, with solid C favoured", "175 °C": "unlimited growth, with solid C favoured", "200 to 250 °C": "no growth of Ir, with solid C favoured", "275 to 650 °C": "unlimited growth, with solid C favoured"}, "°C": [100, 150, 200, 250, 300, 350, 400], "Ir in a cycle": [0.019, 0.069, 0.086, 0.14, 0.47, 5.9, 64], "Ir from the precursor alone, with no sink for its carbon": [0.025, 0.022, 0.056, 0.21, 2.4, 26, 170], "Ir from the precursor alone, if its residues can form solids, and its carbon graphite, with no barrier": [0.025, 0.026, 0.55, 5.0, 35, 300, 1600], "still_changing_in_the_last_cycle": "175 to 200 and 250 °C", "earlier_cycles_that_did_grow_where_the_last_doesn't,_if_ten_or_more": {"200 °C": 64, "225 °C": 14, "250 °C": 81}, "C left in broken ligands by its first dose": [7.5, 12, 14, 8.9, 11, 11, 7.0], "at_150_°C_where_the_cycles_give_no_growth": {"left_on_each_nm2": {"CHNC(CH3)NC*": 3.2, "CHCNCH*": 0.2, "CH3C(C)C*": 0.11, "N*": 0.091}, "most_limiting_step": "Ir(Me-amd)(CO)2* → Ir(CH3NC(CH3)NCH2)(CO)2* + H*, in the dose and purge of Ir(Me-amd)(CO)2. Its barrier on the bare face is 0.47 eV. Made ten times faster both ways, it raises the growth a few cycles later from 0.069 to 0.25, the most of 8 tried that pile up no residue. Over the last 20 of 200 more cycles the mean growth is 0.21 with that haste, and 0.067 without."}}, "r²SCAN+rVV10": {"outcomes": {"50 °C": "no growth of Ir", "75 to 300 °C": "no growth of Ir, with solid C favoured", "325 to 650 °C": "unlimited growth, with solid C favoured"}, "°C": [100, 150, 200, 250, 300, 350, 400], "Ir in a cycle": [0.0073, 0.015, 0.13, 0.11, 0.11, 0.49, 4.8], "Ir from the precursor alone, with no sink for its carbon": [0.0091, 0.0076, 0.072, 0.11, 0.45, 3.7, 28], "Ir from the precursor alone, if its residues can form solids, and its carbon graphite, with no barrier": [0.0091, 0.008, 0.12, 1.4, 6.5, 52, 450], "still_changing_in_the_last_cycle": "225 °C", "earlier_cycles_that_did_grow_where_the_last_doesn't,_if_ten_or_more": {"200 °C": 40, "225 °C": 50, "250 °C": 13, "275 °C": 15}, "C left in broken ligands by its first dose": [8.1, 9.5, 15, 13, 7.8, 12, 8.5], "at_300_°C_where_the_cycles_give_no_growth": {"left_on_each_nm2": {"CH3C(C)C*": 4.2, "N*": 2.7, "CH*": 0.1}, "most_limiting_step": "Ir(Me-amd)(CO)2* → Ir(CH3NC(CH3)NCH2)(CO)2* + H*, in the dose and purge of Ir(Me-amd)(CO)2. Its barrier on the bare face is 0.40 eV. Made ten times faster both ways, it raises the growth a few cycles later from 0.11 to 0.49, the most of 23 tried that pile up no residue. Over the last 20 of 200 more cycles the mean growth is 0.49 with that haste, and 0.12 without."}}, "optB88-vdW": {"outcomes": {"50 to 150 °C": "no growth of Ir, with solid C favoured", "175 to 650 °C": "unlimited growth, with solid C favoured"}, "°C": [100, 150, 200, 250, 300, 350, 400], "Ir in a cycle": [0.052, 0.12, 0.49, 1.2, 13, 87, 340], "Ir from the precursor alone, with no sink for its carbon": [0.03, 0.064, 0.26, 1.4, 19, 120, 400], "Ir from the precursor alone, if its residues can form solids, and its carbon graphite, with no barrier": [0.03, 0.079, 0.9, 8.7, 76, 370, 1100], "still_changing_in_the_last_cycle": "100 to 125 and 200 °C", "earlier_cycles_that_did_grow_where_the_last_doesn't,_if_ten_or_more": {"100 °C": 25, "125 °C": 19, "150 °C": 16}, "C left in broken ligands by its first dose": [7.2, 12, 13, 9.6, 10, 10, 5.7], "at_150_°C_where_the_cycles_give_no_growth": {"left_on_each_nm2": {"CHNC(CH3)NC*": 3.1, "CHCNCH*": 0.16, "CNH*": 0.15, "CH3C(C)C*": 0.13}, "most_limiting_step": "Ir(Me-amd)(CO)2* → Ir(CH3NC(CH3)NCH2)(CO)2* + H*, in the dose and purge of Ir(Me-amd)(CO)2. Its barrier on the bare face is 0.52 eV. Made ten times faster both ways, it raises the growth a few cycles later from 0.12 to 0.48, the most of 8 tried that pile up no residue. Over the last 20 of 200 more cycles the mean growth is 0.36 with that haste, and 0.12 without."}}, "RPBE": {"outcomes": {"50 °C": "no growth of Ir", "75 to 175 °C": "no growth of Ir, with solid C favoured", "200 to 250 °C": "unlimited growth, with solid C favoured", "275 to 650 °C": "no growth of Ir, with solid C favoured"}, "°C": [100, 150, 200, 250, 300, 350, 400], "Ir in a cycle": [0.0081, 0.035, 0.21, 0.21, 0.1, 0.07, 0.018], "Ir from the precursor alone, with no sink for its carbon": [0, 0.019, 0.15, 0.12, 0.051, 0.049, 0.048], "Ir from the precursor alone, if its residues can form solids, and its carbon graphite, with no barrier": [0, 0.019, 0.22, 0.42, 1.0, 0.14, 0.14], "still_changing_in_the_last_cycle": "200 and 250 to 425 °C", "earlier_cycles_that_did_grow_where_the_last_doesn't,_if_ten_or_more": {"275 °C": 83, "300 °C": 50, "325 °C": 42, "350 °C": 36, "375 °C": 26, "400 °C": 18}, "C left in broken ligands by its first dose": [0.17, 0.79, 1.4, 1.4, 1.7, 1.2, 0.97], "at_175_°C_where_the_cycles_give_no_growth": {"left_on_each_nm2": {"CO*": 2.8, "CNH*": 0.39, "CH*": 0.38, "C*": 0.059}, "most_limiting_step": "None was confirmed. Making CO* → CO(g) ten times faster both ways raises the growth a few cycles later from 0.15 to 0.44, the most of 9 tried that pile up no residue, but that gain fades. Over the last 20 of 200 more cycles the mean growth is 0.16 with that haste, and 0.14 without. No other step was followed so long."}}, "rev-vdW-DF2, if every adsorbate crowds every other": {"50 °C": "no growth of Ir", "75 to 100 °C": "no growth of Ir, with solid C favoured", "125 to 650 °C": "unlimited growth, with solid C favoured"}}, "one_simulated_cycle": {"about": "Cycle 100 of rev-vdW-DF2's simulation at 175 °C, on each nm². Only the largest amounts are given.", "doses": [{"dose": "Ir(Me-amd)(CO)2", "gases_given_off_less_taken_up": {"CO(g)": 0.4, "Ir(Me-amd)(CO)2(g)": -0.2, "CH3NC(CH3)NCH2(g)": 0.18, "H2(g)": 0.12, "CH3CN(g)": 0.0082, "HCN(g)": 0.0053}, "left_after_its_purge": {"CHNC(CH3)NC*": 2.0, "CHCNCH*": 1.7, "CNH*": 0.068}}, {"dose": "(CH3)3CNH2", "gases_given_off_less_taken_up": {"CH3CN(g)": 0.018, "HCN(g)": 0.0084, "H2(g)": 0.0063}, "left_after_its_purge": {"CHNC(CH3)NC*": 2.0, "CHCNCH*": 1.7, "CNH*": 0.062}}]}, "simulated_window_up_to_400_°C": {"rev-vdW-DF2": "none", "r²SCAN+rVV10": "none", "optB88-vdW": "none", "RPBE": "none", "agreement": "No functional has one.", "rev-vdW-DF2, if every adsorbate crowds every other": "none"}}